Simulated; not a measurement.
{"formula": "Y8GeTe4S3", "space_group": "R-3m", "property": "band gap", "method": {"name": "HSE06, without phonons or spin–orbit coupling, but for the values that name the coupling", "program": "dft", "known_error": "In our tests HSE06 closed several narrow gaps, of up to 0.3 eV, and an optical one of 0.75 eV. A zero can also be false where the real crystal has a lower symmetry."}, "notes": ["The calculation keeps the crystal's symmetry, so it could miss a gap that needs orbitals or charges to order, or atoms to pair."], "values": {"band_gap_eV": 0.0, "band_gap_with_spin_orbit_eV": 0.0}, "structure": {"cell": {"a": 8.19, "c": 20.983}, "sites": [["Y", "6c", 0, 0, 0.265], ["Y", "18h", 0.1657, 0.8343, 0.5965], ["Ge", "3a", 0, 0, 0], ["Te", "3b", 0, 0, 0.5], ["Te", "9d", 0.5, 0, 0.5], ["S", "9e", 0.5, 0, 0]], "relaxed_in": "r²SCAN+rVV10", "starting_structure": "a calculated one from the Alexandria database"}, "ground_state": {"method": "r²SCAN+rVV10", "program": "dft", "energy_above_hull_meV_per_atom": 24, "band_gap_eV": 0.0, "band_gap_with_spin_orbit_eV": 0.0, "magnetic_order": "none"}, "notes_on_the_results": {"notes": ["When HSE06 is made self-consistent with spin–orbit coupling, there is still no gap."]}, "run_times": {"this_property": ["HSE06 single point with band energies (16 atoms, 50 k-points, bands at 6 k-points): 59 s on 16 vCPUs (AMD EPYC).", "r²SCAN+SOC single point with band energies (16 atoms, 4×4×4 k-mesh, with a search for the band edges over many further k-points): 21 s on 16 vCPUs (AMD EPYC).", "HSE06+SOC single point with band energies (16 atoms, 50 k-points, bands at 3 k-points): 7.0 min on 16 vCPUs (AMD EPYC).", "r²SCAN single point (16 atoms, 3×3×3 k-mesh): 10 s on 4 vCPUs (AMD EPYC).", "r²SCAN single point (16 atoms, 6×6×6 k-mesh): 11 s on 16 vCPUs (AMD EPYC).", "r²SCAN single point with band energies (16 atoms, 5×5×5 k-mesh, bands at 65 k-points): 14 s on 16 vCPUs (AMD EPYC).", "Together these used 2.3 vCPU-hours."]}}